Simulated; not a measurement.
{"formula": "MgGa2O4", "space_group": "R3m", "property": "large polarons", "method": {"name": "r²SCAN, by Fröhlich's model and Feynman's solution of it, from the band masses, the Born charges and the vibrations at Γ", "program": "dft", "known_error": "In our tests on six simple semiconductors and halides, the electrons' coupling lay within 20% of the value that follows from measurements in five (listed by Devreese, arXiv:cond-mat/0004497) and was half of it in CuCl (whose measured phonon we took from memory), and holes, edges of d or f bands and compounds of Pb, Bi or Po weren't tested."}, "notes": ["Masses are in electron masses, at the polar phonons' energy from each band edge, and α is the Fröhlich coupling. The model leaves out short-range forces, which can trap a carrier whatever its α.", "Here k is in the reciprocal vectors of the cell that is given.", "The remaining notes are on the crystal's structure and ground state.", "The gap in r²SCAN is typically 20 to 30% too narrow, by our tests."], "caution": "The crystal's structure or ground state is in some doubt; see the notes after the results.", "values": {"electron_frohlich_coupling": 1.27, "electron_polaron_binding_meV": 103, "electron_polaron_mass_m_e": 0.37, "hole_frohlich_coupling": 3.99, "hole_polaron_binding_meV": 338, "hole_polaron_mass_m_e": 13, "mean_longitudinal_polar_phonon_meV": 80}, "structure": {"cell": {"a": 5.879, "c": 14.365}, "sites": [["Mg", "3a", 0, 0, 0], ["Mg", "3a", 0, 0, 0.377], ["Ga", "3a", 0, 0, 0.6184], ["Ga", "9b", 0.1707, 0.8293, 0.8304], ["O", "3a", 0, 0, 0.2402], ["O", "3a", 0, 0, 0.7531], ["O", "9b", 0.1544, 0.8456, 0.0893], ["O", "9b", 0.1753, 0.8247, 0.5762]], "relaxed_in": "r²SCAN", "starting_structure": "a calculated one from the Materials Project"}, "ground_state": {"method": "r²SCAN", "program": "dft", "energy_above_hull_meV_per_atom": 33, "magnetic_order": "none"}, "notes_on_the_results": {"notes": ["ε∞ is 3.56 and ε₀ is 10.0, and 1/ε∞ − 1/ε₀, as a mean over directions, is 0.182. The longitudinal polar modes that screen most lie between 64 and 90 meV.", "Electrons, at Γ: the conductivity mass is 0.29, and α uses ⟨√m⟩² = 0.28. Summed over the polar modes, α is 1.27, and with a mean phonon of 80 meV the length √(ħ/2mω) is 12.9 Å. The polaron is bound by 103 meV, and its mass is 0.37.", "Holes, at Γ: the conductivity mass is 4.8, and α uses ⟨√m⟩² = 2.8. Summed over the polar modes, α is 3.99, and with a mean phonon of 80 meV the length √(ħ/2mω) is 4.1 Å. The polaron is bound by 338 meV, and its mass is 13. So heavy a carrier, with so short a length, may really be a small polaron, which this model doesn't describe. Many carriers would lie further from the edge than the band was followed, so the conductivity mass and the polaron's mass are rough. Another valley at a point near k = (0.28, 0.28, 0), 0.08 eV further from the gap, is left out.", "Each band within 0.12 eV of an edge is calculated out to 0.4 Å⁻¹ from it, and interpolated smoothly between the calculated directions. The conductivity mass is from the carriers' mean squared speed in those bands, by Boltzmann's weights. Their kT is set to two fifths of the phonons' energy, so that a parabolic band's current would be carried at that energy.", "For the coupling and the range of masses, a band is taken as a parabola in each direction, which understates α and the polaron's mass where it flattens further out. Where it doesn't reach the phonons' energy, the parabola is fitted where it comes nearest to that, and is rough. In the coupling, a split-off band counts by its Boltzmann factor at 300 K, or is left out if it's over 0.04 eV away and flat in some direction. A polaron's mass is the conductivity mass times the factor that Feynman's whole solution gives for the ellipsoid that best fits its band.", "The remaining notes are on the crystal's structure and ground state.", "The crystal lies 33 meV per atom above another structure of this formula, one from OQMD in space group P4_122."]}, "run_times": {"this_property": ["r²SCAN DFPT Γ-point phonons, permittivity and Born charges with their ground state (14 atoms, 4×4×4 k-mesh, further k-points of its own for the field's response): 36 s on 16 vCPUs (Intel Xeon).", "r²SCAN single point with band energies, 4 runs (14 atoms, 4×4×4 k-mesh): from 6 s (bands at 19 k-points) to 11 s (bands at 56 k-points) on 4 vCPUs (AMD EPYC), summing to 31 s.", "Together these used 12 vCPU-minutes."]}}